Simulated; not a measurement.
{"formula": "C18H17F3N2", "space_group": "P-1", "property": "band gap", "method": {"name": "HSE06, without phonons or spin–orbit coupling, but for the values that name the coupling", "program": "dft", "known_error": ""}, "notes": ["HSE06's band edges were sought on its k-mesh, at points where the ground state's bands lie at or near their edges, and where its own levels pointed to a narrower gap. So a place that symmetry doesn't fix is usually taken from those bands, and is only rough.", "Coordinates of k are in the reciprocal axes of the conventional cell."], "values": {"band_gap_eV": 3.71, "gap_type": "indirect", "valence_top_at": "zone-boundary point k = (0.5, 0, 0)", "conduction_bottom_at": "near k = (0.34, 0.33, 0.22)", "least_direct_gap_eV": 3.74, "least_direct_gap_at": "zone-boundary point k = (0.5, 0.5, 0)", "band_gap_with_spin_orbit_eV": 3.71}, "structure": {"cell": {"a": 8.657, "b": 9.314, "c": 11.24, "alpha": 84.14, "beta": 68.68, "gamma": 64.87}, "sites": [["C", "2i", 0.0245, 0.2796, 0.4175], ["C", "2i", 0.0592, 0.4587, 0.2492], ["C", "2i", 0.0313, 0.6314, 0.6782], ["C", "2i", 0.0393, 0.1625, 0.9238], ["C", "2i", 0.0445, 0.0721, 0.7178], ["C", "2i", 0.1139, 0.142, 0.0183], ["C", "2i", 0.1291, 0.0554, 0.8174], ["C", "2i", 0.1691, 0.282, 0.4429], ["C", "2i", 0.2036, 0.4616, 0.2747], ["C", "2i", 0.2574, 0.3746, 0.3717], ["C", "2i", 0.2327, 0.1863, 0.5461], ["C", "2i", 0.2788, 0.014, 0.0074], ["C", "2i", 0.296, 0.9285, 0.8061], ["C", "2i", 0.3584, 0.9061, 0.4037], ["C", "2i", 0.3706, 0.9071, 0.9005], ["C", "2i", 0.3679, 0.4287, 0.8575], ["C", "2i", 0.4331, 0.7567, 0.3351], ["C", "2i", 0.441, 0.2775, 0.7839], ["H", "2i", -0.0185, 0.475, 0.8273], ["H", "2i", -0.0007, 0.9779, 0.7225], ["H", "2i", 0.0441, 0.7934, 0.5289], ["H", "2i", 0.0753, 0.814, 0.2651], ["H", "2i", 0.043, 0.2265, 0.1004], ["H", "2i", 0.0913, 0.7392, 0.0659], ["H", "2i", 0.1447, 0.6342, 0.6964], ["H", "2i", 0.1846, 0.2637, 0.6307], ["H", "2i", 0.2767, 0.5295, 0.2172], ["H", "2i", 0.3363, -0.0024, 0.0816], ["H", "2i", 0.3697, 0.3774, 0.3917], ["H", "2i", 0.3663, 0.8444, 0.7235], ["H", "2i", 0.3824, 0.134, 0.5123], ["H", "2i", 0.3842, 0.669, 0.3843], ["H", "2i", 0.4032, 0.9971, 0.3563], ["H", "2i", 0.39, 0.1923, 0.8351], ["H", "2i", 0.4994, 0.8069, 0.891], ["N", "2i", 0.1703, 0.0613, 0.5878], ["N", "2i", 0.2398, 0.9269, 0.5198], ["F", "2i", 0.1847, 0.4861, 0.9199], ["F", "2i", 0.3998, 0.5453, 0.785], ["F", "2i", 0.4389, 0.4143, 0.9502]], "relaxed_in": "r²SCAN+rVV10", "starting_structure": "a measured one from the Crystallography Open Database"}, "ground_state": {"method": "r²SCAN+rVV10", "program": "dft", "energy_above_hull_meV_per_atom": 277, "band_gap_eV": 2.93, "magnetic_order": "none"}, "notes_on_the_results": {"notes": ["Spin–orbit coupling doesn't change the gap in r²SCAN on this structure, and so is taken not to change HSE06's.", "The remaining notes are on the crystal's structure and ground state.", "Its volume ends 9% smaller than in the measured structure from which it began. The calculation leaves out thermal and zero-point expansion."]}, "run_times": {"this_property": ["HSE06 single point with band energies (80 atoms, 12 k-points, bands at 7 k-points): 79 s on 32 vCPUs (Intel Xeon).", "r²SCAN single point, 2 runs (80 atoms): 7 s (18 k-points) and 21 s (60 k-points) on 16 vCPUs (AMD EPYC).", "r²SCAN single point with band energies, 3 runs (80 atoms, 18 k-points): from 17 s (bands at 15 k-points) to 59 s (bands at 69 k-points) on 16 vCPUs, summing to 1.7 min.", "r²SCAN+SOC single point with band energies (80 atoms, 18 k-points, with a search for the band edges over many further k-points): 31 s on 16 vCPUs (AMD EPYC).", "Together these used 85 vCPU-minutes.", "Of these, the runs added for a study of the band edges with spin–orbit coupling (methods run: r²SCAN, r²SCAN+SOC) used 43 vCPU-minutes.", "A calculation may also rest on runs that weren't added for it."]}}